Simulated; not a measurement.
{"formula": "Ba2Pd3AuBi4", "space_group": "P-4m2", "property": "Bader charges", "method": {"name": "r²SCAN+rVV10, with Bader's analysis of the density", "program": "our DFT code", "known_error": "In our tests on over 100 crystals, our DFT code's and VASP's mean charges of an element differed by 0.01 e in the median, and by about 0.3 e at most, in perchlorates, where our DFT code's match a calculation with all the electrons."}, "notes": ["Sites are numbered by element in the order of the structure's list, and are given only where an element's atoms differ by 0.05 e or more.", "A Bader charge is not an oxidation state: in a salt it's usually smaller, and in an alloy it also counts how the atoms share the space.", "Our own script averages the atoms' charges, and gives any maximum of the density on a bond between two like atoms of a non-metal or metalloid to those atoms.", "Electrons between the atoms, as in an electride, count as an atom's unless the density has a maximum there.", "The values leave out spin–orbit coupling."], "structure": {"cell": {"a": 4.919, "c": 10.97}, "sites": [["Ba", "2g", 0, 0.5, 0.2408], ["Pd", "1a", 0, 0, 0], ["Pd", "2g", 0, 0.5, 0.621], ["Au", "1b", 0.5, 0.5, 0], ["Bi", "1c", 0.5, 0.5, 0.5], ["Bi", "1d", 0, 0, 0.5], ["Bi", "2g", 0, 0.5, 0.8698]], "relaxed_in": "r²SCAN+rVV10", "starting_structure": "a calculated one from the Alexandria database"}, "values": {"mean_charges_e": {"Ba": 1.3, "Pd": -0.63, "Au": -0.69, "Bi": 0.0}, "charges_of_unlike_sites_e": {"Pd1": -0.52, "Pd2": -0.68}, "mean_basin_volumes_Å3": {"Ba": 27.3, "Pd": 23.6, "Au": 26.1, "Bi": 28.5}}, "ground_state": {"method": "r²SCAN+rVV10", "program": "our DFT code", "energy_above_hull_meV_per_atom": 18, "magnetic_order": "none"}, "run_times": {"this_property": ["Our DFT code, r²SCAN+rVV10 single point with Bader charges (10 atoms, 384 k-points): 57 s on 4 vCPUs (AMD EPYC)."]}}